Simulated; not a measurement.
{"formula": "TiVS2", "space_group": "Pmma", "property": "magnetic ground state among collinear orders", "method": {"name": "r²SCAN", "program": "dft", "known_error": "On metals of V to Ni other than oxides and halides in our tests, it told rightly whether a magnet has a net moment or is an antiferromagnet in 82 of 96, made strong magnets' net moments 14% too large on average, and gave moments to 13 of 22 that have no magnetic order. Its competing phases and elements may have used any of our builds. Put on one zero, their energies agreed within 0.13 meV per atom in nine of ten, but about one magnetic run in fifty ended in another state."}, "notes": ["The moments are spins alone, and a site's is that within a sphere whose radius is about 0.4 of its atom's shortest bond.", "Plain r²SCAN's moments in the antiferromagnetic metals that we tested were about right where the measured ones are large, but 1 to 2 μB too high where those are about 2 μB or less. Plain r²SCAN also gives moments, small or large, to many metals that have no magnetic order.", "Without a U, r²SCAN can turn an insulating sulfide or selenide with moments into a metal, as r²SCAN did GaV₄S₈ in our tests, though most such metals had no gap in HSE06 either."], "caution": "Some of these results are doubtful; see the notes after them.", "values": {"magnetic_order": "antiferromagnetic", "kind_of_order_is_decided_in_this_method": true, "net_moment_μB_per_formula_unit": 0.0, "site_moments_μB": {"Ti": [1.0, -1.0], "V": [2.18, -2.18]}, "list_of_orders": [{"order": "the ground state's order (spins opposed in all of the Ti–Ti pairs at 3.08 Å, all of the V–V pairs at 3.08 Å, all of the Ti–V pairs at 3.39 Å, none at 4.58 Å, all of the Ti–Ti pairs at 4.64 Å, all of the V–V pairs at 4.64 Å and none of the Ti–Ti pairs at 5.83 Å)", "energy_meV_per_magnetic_atom": -43}, {"order": "spins opposed in all of the Ti–Ti pairs at 3.08 Å, all of the V–V pairs at 3.08 Å, half of the Ti–V pairs at 3.39 Å, half at 4.58 Å, none of the Ti–Ti pairs at 4.64 Å, none of the V–V pairs at 4.64 Å and all of the Ti–Ti pairs at 5.83 Å", "energy_meV_per_magnetic_atom": -29}, {"order": "spins opposed in half of the Ti–Ti pairs at 3.08 Å, half of the V–V pairs at 3.08 Å, all of the Ti–V pairs at 3.39 Å, half at 4.58 Å, half of the Ti–Ti pairs at 4.64 Å, half of the V–V pairs at 4.64 Å and none of the Ti–Ti pairs at 5.83 Å", "energy_meV_per_magnetic_atom": -28}, {"order": "Ti opposed to V (spins opposed in none of the Ti–Ti pairs at 3.08 Å, none of the V–V pairs at 3.08 Å, all of the Ti–V pairs at 3.39 Å, all at 4.58 Å, none of the Ti–Ti pairs at 4.64 Å, none of the V–V pairs at 4.64 Å and none of the Ti–Ti pairs at 5.83 Å)", "energy_meV_per_magnetic_atom": 0}]}, "structure": {"cell": {"a": 6.006, "b": 3.558, "c": 5.899}, "sites": [["Ti", "2a", 0, 0, 0], ["V", "2d", 0, 0.5, 0.5], ["S", "2e", 0.25, 0, 0.3431], ["S", "2f", 0.25, 0.5, 0.838]], "relaxed_in": "r²SCAN", "starting_structure": "a calculated one from the Alexandria database"}, "ground_state": {"method": "r²SCAN", "program": "dft", "energy_above_hull_meV_per_atom": 81}, "notes_on_the_results": {"notes": ["By their coarse meshes of k-points, the list's energies can be several meV off.", "The crystal's relaxation began in space group Pmc2_1 with 8 atoms in the primitive cell, and ended within 0.03 Å of the higher symmetry of space group Pmma.", "Spins are opposed in all of the Ti–Ti pairs at 3.00 Å and in all of the V–V pairs at 3.00 Å. The spins form alternating (101) layers, 2.1 Å apart.", "This is the lowest state found from 29 collinear starts. The list's distances and energies, per Ti or V atom, are from rougher runs with fewer k-points, on the structure relaxed from parallel spins. With the two compared states relaxed and with the full k-points, this state lies 58 meV per Ti or V atom below the state that parallel spins led to. Some spins of a parallel start turned over by themselves, so there is no relaxed parallel state to compare with. The list leaves out further states, from −13.8 up."]}}